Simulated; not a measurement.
{"material": "Pd(001) on Ti₂N(111) (anti-rutile structure)", "family": "metal films on ceramics with which they would react", "design": {"metal": "Pd(001)", "substrate": "Ti2N(111)"}, "interface": "Pd(001) on Ti₂N(111) (anti-rutile structure)", "metal_structure": "fcc", "model": "A clean film on a clean face, at 0 K. It is strained to a common cell with at least six of its atoms to a layer, and never to a smaller one or a multiple of that, even where the two lattices match, so it usually meets the face at many different sites. The work of adhesion is the work to part them, or twice the metal's surface energy if that is less. The contact angle follows from it by the Young–Dupré equation.", "method": "r²SCAN+rVV10 with PAW at 450 eV, in the DFT code. The learned potential PET-MAD searched for the face's reconstruction and the film's placing, and DFT relaxed the lowest that it found, with the ceramic's lower half held and the film's outer layers rigid. There is no dipole correction. Each material's crystal and surface energy, and an insulator's band edges, were calculated once beforehand, and aren't among this design's timed runs.", "check_against_measurements": {"summary": "This method failed its check. On 45 pairs that would react, changes in the work of adhesion were 1.3 J/m² from those of liquid drops, mostly read at second hand, where 0.45 was allowed and predicting none gives 0.94. Under half of the large changes had the right sign. The drops' works were divided by 0.78, for temperature. A real drop lies on the products of its reaction, while this film lies on the unreacted crystal. The angle was not scored, and the height and any barrier are unchecked.", "properties": {}}, "known_limit": "The work to part is the strained film's, while the metal's surface energy is the unstrained one. The contact angle, the cap on the work of adhesion and any interface energy therefore mix the two, and may be biased where the strain changes the film's area by over 5%, as it does in this cell. The size of that bias wasn't calculated.", "work_of_adhesion_J_per_m2": 4.06, "work_to_part_J_per_m2": 4.06, "work_to_part_before_sides_relax_J_per_m2": 4.52, "work_to_part_by_PET_MAD_J_per_m2": 3.5, "given_back_as_sides_relax_J_per_m2": {"film": 0.12, "ceramic": 0.33}, "contact_angle_degrees": 20, "metal_surface_energy_J_per_m2": 2.1, "ceramic_surface_energy_mean_of_both_faces_J_per_m2": 2.54, "first_layer_above_highest_ceramic_atom_angstrom": 1.92, "first_layer_to_nearest_ceramic_atom": {"Pd–Ti": {"least_angstrom": 2.44, "mean_angstrom": 2.57, "film_atoms": 8, "film_atoms_near_the_least": 7, "near_means_within_angstrom": 0.35}, "Pd–N": {"least_angstrom": 2.16, "mean_angstrom": 2.76, "film_atoms": 8, "film_atoms_near_the_least": 3, "near_means_within_angstrom": 0.35}}, "in_the_top_angstrom_of_a_cell_of_the_bare_face": "2 N and 4 Ti", "area_angstrom2": 64.2, "film_principal_strains": [0.053, 0.0064], "angle_as_laid_between_film_shortest_in_plane_bond_and_face_shortest_repeat_degrees": 0.0, "k_mesh": [5, 3, 1], "crystals": ["Ti₂N is indexed in P42/mnm, with a = 4.925 Å, c = 3.019 Å, as DFT relaxed it. It started from the Crystallography Open Database's entry 1100031, which PET-MAD relaxed first."], "structure_relaxed_by_PET_MAD": {"cell_angstrom": [[5.776, 0.0, 0.0], [-2.622, 11.114, 0.0], [0.0, 0.0, 25.944]], "elements": ["Ti", "Ti", "Ti", "Ti", "Ti", "Ti", "N", "N", "Ti", "Ti", "N", "N", "Ti", "Ti", "N", "N", "Ti", "Ti", "Ti", "Ti", "Ti", "Ti", "N", "N", "Ti", "Ti", "Ti", "Ti", "Ti", "Ti", "N", "N", "Ti", "Ti", "N", "N", "Ti", "Ti", "Ti", "Ti", "Ti", "Ti", "N", "N", "Ti", "Ti", "N", "N", "Pd", "Pd", "Pd", "Pd", "Pd", "Pd", "Pd", "Pd", "Pd", "Pd", "Pd", "Pd", "Pd", "Pd", "Pd", "Pd", "Pd", "Pd", "Pd", "Pd", "Pd", "Pd", "Pd", "Pd", "Pd", "Pd", "Pd", "Pd", "Pd", "Pd", "Pd", "Pd"], "positions_angstrom": [[2.951, 2.21, 5.558], [-1.248, 7.767, 5.558], [0.097, 2.614, 5.78], [1.674, 8.171, 5.78], [4.093, 4.924, 5.756], [-0.106, 10.481, 5.756], [1.325, 1.003, 5.5], [2.902, 6.56, 5.5], [1.266, 5.348, 5.914], [2.843, 10.905, 5.914], [4.2, 3.179, 6.795], [0.001, 8.736, 6.795], [1.386, 1.049, 7.736], [2.963, 6.606, 7.736], [1.295, 5.35, 7.95], [2.872, 10.907, 7.95], [4.272, 1.461, 7.94], [0.072, 7.018, 7.94], [2.548, 3.717, 7.915], [-1.65, 9.274, 7.915], [-0.356, 4.132, 8.15], [1.222, 9.689, 8.15], [2.622, 1.981, 9.091], [-1.577, 7.538, 9.091], [1.426, 5.347, 10.028], [3.036, 10.916, 10.027], [2.781, 0.362, 10.364], [4.309, 5.9, 10.379], [0.922, 2.508, 10.181], [2.474, 8.042, 10.142], [-0.264, 4.192, 10.279], [1.332, 9.754, 10.235], [3.794, 3.069, 10.399], [-0.416, 8.645, 10.359], [0.949, 0.895, 11.387], [2.446, 6.442, 11.393], [-0.163, 4.152, 12.401], [1.469, 9.669, 12.302], [2.846, 4.817, 12.658], [-1.233, 10.373, 12.603], [4.992, 1.33, 12.5], [0.673, 6.899, 12.422], [3.894, 3.063, 12.458], [-0.326, 8.619, 12.395], [2.218, 1.951, 12.723], [3.684, 7.583, 12.683], [-1.074, 5.861, 12.52], [3.23, 0.272, 12.52], [4.12, 5.93, 14.738], [4.128, 8.796, 14.816], [3.995, 11.542, 14.7], [4.187, 14.264, 14.579], [7.08, 5.813, 14.629], [7.195, 8.52, 14.588], [1.23, 11.313, 14.681], [1.372, 14.209, 14.677], [2.6, 4.464, 16.609], [2.676, 7.246, 16.64], [2.662, 10.08, 16.652], [2.721, 12.883, 16.63], [5.502, 4.519, 16.612], [5.606, 7.298, 16.6], [5.605, 10.069, 16.636], [5.618, 12.836, 16.575], [4.054, 5.895, 18.498], [4.121, 8.673, 18.498], [4.188, 11.452, 18.498], [4.254, 14.23, 18.498], [6.942, 5.895, 18.498], [7.009, 8.673, 18.498], [1.3, 11.452, 18.498], [1.366, 14.23, 18.498], [2.577, 4.506, 20.444], [2.644, 7.284, 20.444], [2.71, 10.062, 20.444], [2.777, 12.841, 20.444], [5.465, 4.506, 20.444], [5.532, 7.284, 20.444], [5.598, 10.062, 20.444], [5.665, 12.841, 20.444]]}, "structure_relaxed_by_DFT": {"cell_angstrom": [[5.776, 0.0, 0.0], [-2.622, 11.114, 0.0], [0.0, 0.0, 25.944]], "elements": ["Ti", "Ti", "Ti", "Ti", "Ti", "Ti", "N", "N", "Ti", "Ti", "N", "N", "Ti", "Ti", "N", "N", "Ti", "Ti", "Ti", "Ti", "Ti", "Ti", "N", "N", "Ti", "Ti", "Ti", "Ti", "Ti", "Ti", "N", "N", "Ti", "Ti", "N", "N", "Ti", "Ti", "Ti", "Ti", "Ti", "Ti", "N", "N", "Ti", "Ti", "N", "N", "Pd", "Pd", "Pd", "Pd", "Pd", "Pd", "Pd", "Pd", "Pd", "Pd", "Pd", "Pd", "Pd", "Pd", "Pd", "Pd", "Pd", "Pd", "Pd", "Pd", "Pd", "Pd", "Pd", "Pd", "Pd", "Pd", "Pd", "Pd", "Pd", "Pd", "Pd", "Pd"], "positions_angstrom": [[2.951, 2.21, 5.558], [-1.248, 7.767, 5.558], [0.097, 2.614, 5.78], [1.674, 8.171, 5.78], [4.093, 4.924, 5.756], [-0.106, 10.481, 5.756], [1.325, 1.003, 5.5], [2.902, 6.56, 5.5], [1.266, 5.348, 5.914], [2.843, 10.905, 5.914], [4.2, 3.179, 6.795], [0.001, 8.736, 6.795], [1.386, 1.049, 7.736], [2.963, 6.606, 7.736], [1.295, 5.35, 7.95], [2.872, 10.907, 7.95], [4.272, 1.461, 7.94], [0.072, 7.018, 7.94], [2.548, 3.717, 7.915], [-1.65, 9.274, 7.915], [-0.356, 4.132, 8.15], [1.222, 9.689, 8.15], [2.622, 1.981, 9.091], [-1.577, 7.538, 9.091], [1.415, 5.35, 10.026], [3.018, 10.925, 10.029], [2.745, 0.322, 10.314], [4.286, 5.875, 10.33], [0.94, 2.507, 10.182], [2.489, 8.044, 10.146], [-0.266, 4.188, 10.258], [1.332, 9.745, 10.232], [3.82, 3.034, 10.367], [-0.395, 8.606, 10.336], [0.956, 0.884, 11.389], [2.46, 6.434, 11.389], [-0.156, 4.137, 12.38], [1.465, 9.645, 12.296], [2.855, 4.788, 12.638], [-1.217, 10.364, 12.607], [5.019, 1.313, 12.489], [0.703, 6.858, 12.406], [3.905, 3.04, 12.433], [-0.312, 8.599, 12.375], [2.234, 1.928, 12.704], [3.722, 7.552, 12.668], [-1.073, 5.844, 12.495], [3.232, 0.254, 12.494], [4.126, 5.925, 14.678], [4.085, 8.788, 14.765], [4.017, 11.525, 14.684], [4.221, 14.248, 14.53], [7.086, 5.798, 14.588], [7.155, 8.486, 14.559], [1.245, 11.29, 14.6], [1.402, 14.182, 14.594], [2.613, 4.445, 16.54], [2.673, 7.226, 16.582], [2.649, 10.072, 16.591], [2.73, 12.872, 16.565], [5.508, 4.506, 16.544], [5.597, 7.288, 16.538], [5.613, 10.05, 16.561], [5.644, 12.817, 16.508], [4.059, 5.883, 18.417], [4.126, 8.661, 18.417], [4.192, 11.44, 18.417], [4.259, 14.218, 18.417], [6.947, 5.883, 18.417], [7.014, 8.661, 18.417], [1.304, 11.44, 18.417], [1.371, 14.218, 18.417], [2.582, 4.494, 20.363], [2.648, 7.272, 20.363], [2.715, 10.05, 20.363], [2.782, 12.829, 20.363], [5.47, 4.494, 20.363], [5.536, 7.272, 20.363], [5.603, 10.05, 20.363], [5.67, 12.829, 20.363]]}, "notes_on_the_results": {"warnings": ["By PET-MAD's energies of known phases, these two would react, by 0.35 eV an atom. This is their contact before any new phase has grown."]}, "run_times": ["search of a film's placings with PET-MAD (80 atoms): 39 s on 16 vCPUs (Intel Xeon).", "r²SCAN+rVV10 relaxation of a slab, 5 runs (32 to 80 atoms): 50 to 145 s each on 16 vCPUs (AMD EPYC, Intel Xeon)."]}